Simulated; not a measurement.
{"title": "Selective deposition: binding and first reactions of MoCl₅ [molybdenum pentachloride] on amorphous Al₂O₃ with 7.2 F per nm²", "notation": "A star marks what is bound to the surface.", "series": [{"series": "Selective deposition: MoCl₅ [molybdenum pentachloride] on each surface", "what_changes": "the surface"}, {"series": "Selective deposition: each precursor on amorphous Al₂O₃ with 7.2 F per nm²", "what_changes": "the precursor"}], "method": {"slab": "The slab was cut from a glass that the learned potential PET-MAD-S 1.6 quenched from the melt, and that r²SCAN+rVV10 relaxed to zero stress. Its lower part is held, and carries three split water molecules. That potential placed the water, and annealed the slab, and r²SCAN+rVV10 then chose among several forms. The top's F atoms took the places of the hydroxyls from four split water molecules. For this record DFT relaxed all but the 52 held atoms of the slab's 103 (Al₃₆H₆O₅₃F₈), in a periodic cell of 10.36 by 10.70 Å at 90° (1.11 nm²) that is 30 Å high.", "dft": "Plane-wave PAW DFT, with a cutoff of 570 eV (around which the plane waves fade out), the Γ point alone, Gaussian smearing of 0.01 eV and a dipole correction. Each gas is one molecule in a box, at the same cutoff. Structures were converged on r²SCAN+rVV10's own forces, to 0.03 eV/Å unless a doubt says otherwise, by our optimiser, in which a learned potential only chooses the next point. Each energy is then a single point with a search for lower electronic states, magnetic ones included. The values in HSE06-D3(BJ), optB88-vdW and rev-vdW-DF2 are such single points on r²SCAN+rVV10's structures, and not those methods' own minima or saddles. ωB97M-V was run only where r²SCAN+rVV10 gives the slab a gap of over 1.2 eV in all the states concerned.", "search_for_poses": "Poses of the whole molecule were proposed by the learned potential PET-MAD-S 1.6.0 and another learned potential, from 208 starts and by brief heating. DFT relaxed 6 of the lowest. The bound state is the lowest that stayed whole, of those and of the reactions' own starts, and a lower one may exist.", "search_for_reactions": "The sorts of reaction were chosen by rule, from the molecule's groups and the face's sites. Each was searched with the potential PET-MAD (PET-MAD-S 1.6, learned from r²SCAN without spin), with D3(BJ) added, from many docked starts at a few sites of each kind and from the lowest poses, by climbing from half-made bonds and by driving them. A second search with a learned potential proposed further paths. DFT followed the likeliest paths of the likeliest sorts, going by their tops and by how firmly their products are held. A product is its own path's, and a lower one may lie at another site. A saddle has a negative curvature in DFT, and was followed down on both sides. No barrier was searched for between the gas, the bound state and a path's own start. A lower path, or another reaction altogether, may exist.", "warnings": "The optimiser's points go through the program's interface for dynamics, which can warn of a trajectory's energy whenever the search jumps to an unrelated structure. A real change of electronic state at a given structure shows against its single point, and is then listed as a doubt.", "states": "All of these are r²SCAN+rVV10's, unless a key names another method. An atom's number is its place in the cell, and a bonded neighbour is any atom within about 1.3 times the sum of the covalent radii, which at a saddle can be a mere contact. Energies count from the surface before the step, with any arriving gas far away. An imaginary wavenumber is from DFT's curvature along a direction that the optimiser's model gave, so its size is a lower limit. Atoms' moments are Hirshfeld's. A slab's gap and edges are those of the whole thin slab at its k-points, surface states and underside included, so they aren't the material's own. Where a molecule has no bound empty level, its LUMO is a state of its box. The dipole is the whole cell's, and is positive where its positive end is on top. Lists of vibrations hold the other atoms still, and so can give a smaller imaginary one. Positions are those of the molecule and the atoms that hold it, with the vacuum along +z."}, "known_errors": ["This method's transition states missed our check against measurements: r²SCAN+rVV10 put 18 of 19, mostly of small molecules on silicon and metals, lower against the gas than experiments do, and was off by 0.38 eV on average (76% of their mean size, or 3.7 decades in a rate at 250 °C), and rev-vdW-DF2 by 0.30 eV (59%). A second check judged r²SCAN+rVV10's mean errors by pass marks that we fixed beforehand. Its measurements are mostly of small molecules, and its desorptions mostly of weakly bound ones, near 200 K. The 55 free-energy barriers to desorption from metals were 22% off, mostly too high, which passes, but is no better than guessing one value for all (rev-vdW-DF2 was 30% off, mostly too low, and misses). Without Au and Ag r²SCAN+rVV10's error is 32%, which would miss. The 31 on bare oxides and graphite were 18% off, which passes (rev-vdW-DF2 was 29% off, and misses). The 20 prefactors of desorption were 1.5 decades off, mostly too high, which only just passes, but is no better than guessing one value for all. The 16 free-energy barriers to a first reaction on metals were 26% off, mostly too low, which misses (rev-vdW-DF2 was 26% off, mostly too low, and misses). The 14 free-energy barriers to a layer's decomposition on metals were 51% off, mostly too high, which misses, and is no better than guessing one value for all (rev-vdW-DF2 was 50% off, and misses). The worst was four times too high, in a perfect layer that left its fragments no free site, and 3 more layers gave no value. The 10 chances that a precursor reacts at a collision were 4.2 decades off, too high in 8, which misses, and is no better than guessing one value for all (rev-vdW-DF2 was 4.0 decades off, too high in 8, and misses). About half of those references are our estimates from the dose that saturates a face, whereas the calculation is for its best site. The 12 chances that H₂ or CH₄ reacts at a collision with a metal were 1.6 decades off, too high in 12, which passes (rev-vdW-DF2 was 1.0 decades off, too high in 10, and passes). The 43 full layers' densities were 27% off, which misses. On metals the outcome was right for 42 of 43 molecules that react on heating, and 18 of 27 that leave whole, which misses. Another 5 of its slowest cases hadn't ended. No rate was checked for a precursor of Mo, Ru or Hf, on a native oxide, or for any precursor on a layer.", "In r²SCAN+rVV10, 39 bound states moved by 0.02 eV on average (1% of the binding), and by 0.2 eV at most. The tops of 34 fastest reactions moved by 0.11 eV (11% of the barrier): four were lower by 0.1 to 0.5 eV, and three were higher, the worst by 0.8 and 1.2 eV. Once a slower reaction's top fell by 0.5 eV, which made it the fastest. Both searches share their potentials and their rules for sites, so they can miss the same path.", "Outside the rates, energies are electronic ones, extrapolated to no smearing, with no zero-point, thermal or entropy terms and no spin–orbit coupling. They hold for this slab and coverage, and the slab's size wasn't varied for this case.", "The face is one ideal slab, without steps, defects or impurities other than any that its description names, and it carries one such molecule in each cell.", "These are calculated steps on ideal slabs, and no forecast of whether or where a film grows, even where the methods agree. A rule that we built on such steps called 22 of 50 published cases of selective deposition rightly (44%), where always saying “no selectivity” gets 25.", "The fluorinated Al₂O₃ slab isn't in its lowest form. The values here count from the slab as it was prepared, unless they say otherwise."], "doubts": ["This is one patch of 1.1 nm² of one glass, whose sites differ from each other and from other patches'.", "Some of these results are doubtful; see the notes after them."], "binding": {"value": {"quantity": "adsorption energy, which is negative where it binds. With its sign turned it's the barrier to desorption, if none lies in the way of adsorption", "eV": {"r²SCAN+rVV10": -1.61, "HSE06-D3(BJ)": -1.8, "optB88-vdW": -1.62, "rev-vdW-DF2": -1.39}, "agreement": "The slab's 4 methods with dispersion agree on the sign, and span 0.41 eV, or 25% of r²SCAN+rVV10's value."}, "relaxed_poses_above_the_lowest_in_r²SCAN+rVV10_eV": "0.00, 0.12 (it reacted), 0.14, 0.18, 0.21, 0.59. These are the relaxations' own energies, before any search for a lower magnetic state.", "held_by": "1 bond between its Mo and the face's O and 2 bonds between its Cl and the face's Al", "shortest_distances_Å": {"its Mo to the face's O": 1.79, "its Cl to the face's Al": 2.18}, "its_most_stretched_bond": "Mo–Cl, by 25%", "states": {"the surface alone": {"bonded_neighbours_Å": {"O77": "Al63 1.82, Al75 1.82, Al84 1.89", "Al84": "F101 1.66, F100 2.03, O86 1.79, O77 1.89, O87 1.95"}, "bader_charges_e": {"O77": -1.71, "Al84": 2.6}, "gap_eV": {"r²SCAN+rVV10": 4.51, "HSE06-D3(BJ)": 5.56}, "band_edges_from_the_vacuum_eV": {"r²SCAN+rVV10": {"highest_filled": -8.38, "lowest_empty": -3.87}, "HSE06-D3(BJ)": {"highest_filled": -9.28, "lowest_empty": -3.71}}, "dipole_e_Å": -1.35}, "the free molecule": {"bonded_neighbours_Å": {"Mo104": "Cl109 2.22, Cl108 2.24, Cl105 2.24, Cl107 2.31, Cl106 2.31", "Cl109": "Mo104 2.22"}, "bader_charges_e": {"Mo104": 2.08, "Cl109": -0.38}, "moments_muB": {"molecule": 1.0, "Mo104": 0.79}, "homo_lumo_gap_eV": {"r²SCAN+rVV10": 0.49, "HSE06-D3(BJ)": 1.66}}, "the bound molecule": {"bonded_neighbours_Å": {"O77": "Al75 1.79, Mo104 1.79", "Al84": "F101 1.64, O86 1.75, O87 1.80, Cl109 2.18", "Mo104": "O77 1.79, Cl106 2.22, Cl105 2.25, Cl108 2.27, Cl109 2.61, Cl107 2.89", "Cl109": "Al84 2.18, Mo104 2.61"}, "bader_charges_e": {"O77": -1.18, "Al84": 2.57, "Mo104": 2.22, "Cl109": -0.74, "sum over the atoms from the gas": -0.51}, "moments_muB": {"cell": 1.0, "Mo104": 0.78, "Cl106": 0.11, "Cl105": 0.11}, "gap_eV": {"r²SCAN+rVV10": 1.1, "HSE06-D3(BJ)": 2.33}, "dipole_e_Å": -1.3}}, "vibrations": {"method": "r²SCAN+rVV10, harmonic, with imaginary wavenumbers written as negative", "moving_atoms": "Cl5MoO", "zero_point_energy_less_the_reactants_eV": 0.03, "wavenumbers_per_cm": [859, 432, 429, 402, 377, 315, 306, 264, 221, 186, 160, 152, 148, 131, 116, 104, 79, 75, 58, 47, 12]}, "positions_Å": "Al63 0.78 1.33 13.66; Al75 -1.31 4.03 17.02; O77 -1.47 2.38 17.68; Al84 -3.50 0.13 16.17; O86 -3.46 1.56 15.17; O87 -4.01 -0.85 14.75; F101 -4.41 0.20 17.53; Mo104 -0.48 1.07 18.41; Cl105 0.74 2.43 19.72; Cl106 -1.77 0.30 20.06; Cl107 0.82 1.64 15.89; Cl108 1.17 -0.49 18.34; Cl109 -1.56 -0.66 16.78"}, "reactions": [{"sort": "a swap of its Cl for the face's F", "equation": "F* + MoCl₅ → Cl* + MoFCl₄ (path 1 of 2)", "reacting_bonds": {"where_the_path's_search_began": "in place of a F atom bonded to one Al", "bonds_to_form": ["Mo104–F101", "Cl109–Al84"], "bonds_to_break": ["Mo104–Cl109"], "bonds_free_to_break_or_stay": ["F101–Al84"]}, "outcome": "Two saddles were found on the path.", "doubts": ["Some of these results are doubtful; see the notes after them."], "values": [{"quantity": "barrier, from the bound molecule to the highest saddle", "eV": {"r²SCAN+rVV10": 1.06, "HSE06-D3(BJ)": 1.17, "optB88-vdW": 1.06, "rev-vdW-DF2": 1.04}, "agreement": "The slab's 4 methods with dispersion span 0.13 eV, or 12% of r²SCAN+rVV10's value."}, {"quantity": "energy of the highest saddle, from the reactants apart", "eV": {"r²SCAN+rVV10": -0.55, "HSE06-D3(BJ)": -0.63, "optB88-vdW": -0.56, "rev-vdW-DF2": -0.36}, "agreement": "The slab's 4 methods with dispersion agree on the sign, and span 0.27 eV, or 49% of r²SCAN+rVV10's value."}, {"quantity": "reaction energy with all the products on the surface, from the reactants apart", "eV": {"r²SCAN+rVV10": -0.6, "HSE06-D3(BJ)": -0.7, "optB88-vdW": -0.58, "rev-vdW-DF2": -0.42}, "agreement": "The slab's 4 methods with dispersion agree on the sign, and span 0.28 eV, or 47% of r²SCAN+rVV10's value."}, {"quantity": "reaction energy with the by-product in the gas, from the reactants apart"}, {"quantity": "desorption energy of the by-product, which includes the surface's relaxation afterwards, with no barrier searched for", "eV": {"r²SCAN+rVV10": 0.77, "HSE06-D3(BJ)": 0.86, "optB88-vdW": 0.79, "rev-vdW-DF2": 0.63}, "agreement": "The slab's 4 methods with dispersion agree on the sign, and span 0.23 eV, or 30% of r²SCAN+rVV10's value."}], "states": [{"state": "the path's start", "is": "a minimum", "energy_eV": -1.47, "lengths_Å": {"Mo104–F101": 2.26, "Cl109–Al84": 3.74, "Mo104–Cl109": 2.23, "F101–Al84": 1.77}, "bonded_neighbours_Å": {"Al84": "F101 1.77, F100 1.97, O86 1.78, O77 1.86, O87 1.89", "F101": "Al84 1.77, Mo104 2.26", "Mo104": "Cl109 2.23, Cl105 2.23, Cl108 2.23, Cl106 2.24, Cl107 2.71, F101 2.26", "Cl109": "Mo104 2.23"}, "bader_charges_e": {"Al84": 2.61, "F101": -0.85, "Mo104": 2.15, "Cl109": -0.34, "sum over the atoms from the gas": 0.01}, "moments_muB": {"cell": 1.0, "Mo104": 0.84}, "gap_eV": {"r²SCAN+rVV10": 0.7, "HSE06-D3(BJ)": 1.92}, "dipole_e_Å": -0.93, "other_bonds_since_the_reactants": "Al89–Cl107 formed"}, {"state": "saddle 1", "is": "a saddle", "energy_eV": -0.55, "lengths_Å": {"Mo104–F101": 1.84, "Cl109–Al84": 2.35, "Mo104–Cl109": 2.53, "F101–Al84": 3.09}, "angles_deg": {"Cl109–Mo104–F101": 76, "Al84–F101–Mo104": 108, "Mo104–Cl109–Al84": 113, "F101–Al84–Cl109": 59}, "imaginary_wavenumber_per_cm": 17, "bonded_neighbours_Å": {"Al84": "O86 1.75, O87 1.87, O77 1.88, F100 1.95, Cl109 2.35", "F101": "Mo104 1.84", "Mo104": "F101 1.84, Cl108 2.23, Cl106 2.25, Cl105 2.25, Cl109 2.53, Cl107 2.67", "Cl109": "Al84 2.35, Mo104 2.53"}, "bader_charges_e": {"Al84": 2.58, "F101": -0.58, "Mo104": 2.27, "Cl109": -0.66}, "moments_muB": {"cell": 1.0, "Mo104": 0.79}, "gap_eV": {"r²SCAN+rVV10": 0.73, "HSE06-D3(BJ)": 1.98}, "dipole_e_Å": -1.0, "other_bonds_since_the_reactants": "Al89–Cl107 formed"}, {"state": "intermediate 1", "is": "a minimum", "energy_eV": -1.18, "lengths_Å": {"Mo104–F101": 1.82, "Cl109–Al84": 2.27, "Mo104–Cl109": 2.63, "F101–Al84": 5.05}, "other_bonds_since_the_reactants": "Al89–Cl107 formed"}, {"state": "saddle 2", "is": "a saddle", "energy_eV": -0.57, "lengths_Å": {"Mo104–F101": 1.8, "Cl109–Al84": 2.16, "Mo104–Cl109": 4.17, "F101–Al84": 5.46}, "angles_deg": {"Cl109–Mo104–F101": 54, "Al84–F101–Mo104": 110, "Mo104–Cl109–Al84": 167, "F101–Al84–Cl109": 16}, "imaginary_wavenumber_per_cm": 22, "bonded_neighbours_Å": {"Al84": "O86 1.78, O77 1.89, O87 1.92, F100 2.07, Cl109 2.16", "F101": "Mo104 1.80", "Mo104": "F101 1.80, Cl105 2.21, Cl108 2.21, Cl106 2.27, Cl107 2.42", "Cl109": "Al84 2.16"}, "bader_charges_e": {"Al84": 2.57, "F101": -0.51, "Mo104": 2.26, "Cl109": -0.83}, "moments_muB": {"cell": 1.0, "Mo104": 0.76}, "gap_eV": {"r²SCAN+rVV10": 0.69, "HSE06-D3(BJ)": 1.64}, "dipole_e_Å": -0.68, "other_bonds_since_the_reactants": "Al89–Cl107 formed"}, {"state": "the path's end", "is": "a minimum", "energy_eV": -0.6, "lengths_Å": {"Mo104–F101": 1.8, "Cl109–Al84": 2.15, "Mo104–Cl109": 4.41, "F101–Al84": 5.25}, "bonded_neighbours_Å": {"Al84": "O86 1.78, O77 1.89, O87 1.92, F100 2.06, Cl109 2.15", "F101": "Mo104 1.80", "Mo104": "F101 1.80, Cl105 2.20, Cl108 2.22, Cl106 2.27, Cl107 2.41", "Cl109": "Al84 2.15"}, "bader_charges_e": {"Al84": 2.57, "F101": -0.52, "Mo104": 2.25, "Cl109": -0.82}, "moments_muB": {"cell": 1.0, "Mo104": 0.77}, "gap_eV": {"r²SCAN+rVV10": 0.72, "HSE06-D3(BJ)": 1.64}, "dipole_e_Å": -0.72, "other_bonds_since_the_reactants": "Al89–Cl107 formed"}, {"state": "the surface after the step", "is": "a minimum", "lengths_Å": {"Cl109–Al84": 2.13}, "bonded_neighbours_Å": {"Al84": "O86 1.78, O77 1.89, O87 1.94, F100 2.06, Cl109 2.13", "Cl109": "Al84 2.13"}, "bader_charges_e": {"Al84": 2.57, "Cl109": -0.82}, "gap_eV": {"r²SCAN+rVV10": 3.78, "HSE06-D3(BJ)": 4.62}, "band_edges_from_the_vacuum_eV": {"r²SCAN+rVV10": {"highest_filled": -7.76, "lowest_empty": -3.98}, "HSE06-D3(BJ)": {"highest_filled": -8.44, "lowest_empty": -3.82}}, "dipole_e_Å": -1.42}, {"state": "the leaving gas", "is": "a molecule of MoCl₄F", "lengths_Å": {"Mo104–F101": 1.82}, "bonded_neighbours_Å": {"F101": "Mo104 1.82", "Mo104": "F101 1.82, Cl108 2.22, Cl105 2.22, Cl106 2.30, Cl107 2.30"}, "bader_charges_e": {"F101": -0.55, "Mo104": 2.24}, "moments_muB": {"molecule": 1.0, "Mo104": 0.76}, "homo_lumo_gap_eV": {"r²SCAN+rVV10": 0.72, "HSE06-D3(BJ)": 1.91}}], "vibrations_at_its_top": {"method": "r²SCAN+rVV10, harmonic, with imaginary wavenumbers written as negative", "moving_atoms": "Cl5FMo", "zero_point_energy_less_the_reactants_eV": 0.03, "wavenumbers_per_cm": [658, 418, 411, 396, 282, 269, 259, 217, 205, 188, 164, 157, 149, 125, 118, 94, 82, 55, 44, 24, -15]}, "positions_Å": {"saddle 1": "O77 9.41 1.07 15.10; Al84 7.74 0.50 15.73; O86 6.71 1.76 15.08; O87 6.74 -0.65 14.66; Al89 7.70 -5.01 15.49; F100 8.26 1.76 17.12; F101 9.16 -1.93 17.00; Mo104 8.40 -2.25 18.65; Cl105 9.95 -3.73 19.34; Cl106 9.45 -0.53 19.65; Cl107 7.15 -4.38 17.66; Cl108 6.80 -2.48 20.18; Cl109 6.79 -0.62 17.57", "the surface after the step": "O77 9.51 1.19 15.04; Al84 7.92 0.41 15.70; O86 6.82 1.68 15.09; O87 6.68 -0.70 14.69; F100 8.30 1.84 17.13; Cl109 8.44 -1.11 17.10"}, "notes_on_the_results": {"doubts": ["Another proposed path, which might be lower, came to nothing in DFT. The path has a hump, at which no saddle was found.", "At saddle 1 none of the step's own bonds is clearly forming or breaking: each is either well beyond a bond's length or little changed by the unstable mode, in which Cl105 moves most. So it's either a very loose saddle or that of another motion on the way, such as a group's turning. Values that rest on it are this path's, and a better path may lie lower."]}}, {"sort": "scission of its Mo–Cl bond", "equation": "MoCl₅ → MoCl₄* + Cl*", "outcome": "All the structures that it had calculated, on any proposed path, were then linked to their near neighbours. The top that is given is the highest structure on the lowest such chain from the whole molecule to a product of this sort, perhaps at another site. That product is the one given on the surface. Any doubts or notes on a saddle or a path are the first search's.", "doubts": ["Its top is the highest structure on the lowest way through all that DFT's search calculated, and may be no true saddle.", "Some of these results are doubtful; see the notes after them."], "values": [{"quantity": "barrier, from the bound molecule to the approximate top", "eV": {"r²SCAN+rVV10": 0.0, "HSE06-D3(BJ)": 0.01, "optB88-vdW": 0.0, "rev-vdW-DF2": 0.0}, "agreement": "The slab's 4 methods with dispersion span 0.01 eV."}, {"quantity": "energy of the approximate top, from the reactants apart", "eV": {"r²SCAN+rVV10": -1.61, "HSE06-D3(BJ)": -1.79, "optB88-vdW": -1.62, "rev-vdW-DF2": -1.39}, "agreement": "The slab's 4 methods with dispersion agree on the sign, and span 0.40 eV, or 25% of r²SCAN+rVV10's value."}, {"quantity": "reaction energy with all the products on the surface, from the reactants apart", "eV": {"r²SCAN+rVV10": -1.73, "HSE06-D3(BJ)": -1.92, "optB88-vdW": -1.71, "rev-vdW-DF2": -1.51}, "agreement": "The slab's 4 methods with dispersion agree on the sign, and span 0.41 eV, or 24% of r²SCAN+rVV10's value."}], "notes": ["In the potential, 1 of the 25 paths that were found reached the product with no saddle.", "HSE06-D3(BJ)'s values are less sure, since the program warned of the path's end (dispersion reference change)."], "states": [{"state": "the approximate top", "lengths_Å": {"Mo104–O77": 1.79, "Cl107–Al63": 2.22, "Mo104–Cl107": 3.08, "O77–Al63": 4.85}, "bonded_neighbours_Å": {"Al63": "F79 1.80, O66 1.80, O52 1.82, O48 1.87, Cl107 2.22", "O77": "Al75 1.79, Mo104 1.79", "Mo104": "O77 1.79, Cl106 2.23, Cl109 2.26, Cl105 2.27, Cl108 2.62", "Cl107": "Al63 2.22"}, "bader_charges_e": {"Al63": 2.58, "O77": -1.17, "Mo104": 2.22, "Cl107": -0.81}, "moments_muB": {"cell": 1.0, "Mo104": 0.79, "Cl109": 0.11}, "gap_eV": {"r²SCAN+rVV10": 1.11, "HSE06-D3(BJ)": 2.34}}, {"state": "the products together on the surface", "bonded_neighbours_Å": {"Al63": "F79 1.81, O66 1.81, O52 1.82, O48 1.87, Cl107 2.17", "O77": "Mo104 1.76, Al75 1.81", "Mo104": "O77 1.76, Cl106 2.23, Cl105 2.23, Cl109 2.26, Cl108 2.63", "Cl107": "Al63 2.17"}, "bader_charges_e": {"Al63": 2.58, "O77": -1.14, "Mo104": 2.22, "Cl107": -0.83}, "moments_muB": {"cell": 1.0, "Mo104": 0.77}, "gap_eV": {"r²SCAN+rVV10": 1.07, "HSE06-D3(BJ)": 2.31}, "dipole_e_Å": -1.07}], "notes_on_the_results": {"doubts": ["At the saddle none of the step's own bonds is clearly forming or breaking: each is either well beyond a bond's length or little changed by the unstable mode, in which Cl109 moves most. So it's either a very loose saddle or that of another motion on the way, such as a group's turning. Values that rest on it are this path's, and a better path may lie lower."]}}, {"sort": "a swap of its Cl for the face's F", "equation": "F* + MoCl₅ → Cl* + MoFCl₄ (path 2 of 2)", "reacting_bonds": {"where_the_path's_search_began": "in place of a F atom bonded to one Al", "bonds_to_form": ["Mo104–F101", "Cl107–Al84"], "bonds_to_break": ["Mo104–Cl107"], "bonds_free_to_break_or_stay": ["F101–Al84"]}, "outcome": "Two saddles were found on the path.", "doubts": ["Some of these results are doubtful; see the notes after them."], "values": [{"quantity": "barrier, from the bound molecule to the highest saddle", "eV": {"r²SCAN+rVV10": 0.33, "HSE06-D3(BJ)": 0.26, "optB88-vdW": 0.34, "rev-vdW-DF2": 0.35}, "agreement": "The slab's 4 methods with dispersion span 0.09 eV, or 27% of r²SCAN+rVV10's value."}, {"quantity": "energy of the highest saddle, from the reactants apart", "eV": {"r²SCAN+rVV10": -1.28, "HSE06-D3(BJ)": -1.54, "optB88-vdW": -1.28, "rev-vdW-DF2": -1.04}, "agreement": "The slab's 4 methods with dispersion agree on the sign, and span 0.50 eV, or 39% of r²SCAN+rVV10's value."}, {"quantity": "reaction energy with all the products on the surface, from the reactants apart", "eV": {"r²SCAN+rVV10": -1.55, "HSE06-D3(BJ)": -1.68, "optB88-vdW": -1.46, "rev-vdW-DF2": -1.27}, "agreement": "The slab's 4 methods with dispersion agree on the sign, and span 0.41 eV, or 26% of r²SCAN+rVV10's value."}, {"quantity": "reaction energy with the by-product in the gas, from the reactants apart"}, {"quantity": "desorption energy of the by-product, which includes the surface's relaxation afterwards, with no barrier searched for", "eV": {"r²SCAN+rVV10": 2.7, "HSE06-D3(BJ)": 2.83, "optB88-vdW": 2.53, "rev-vdW-DF2": 2.36}, "agreement": "The slab's 4 methods with dispersion agree on the sign, and span 0.47 eV, or 17% of r²SCAN+rVV10's value."}], "states": [{"state": "saddle 1", "is": "a saddle", "energy_eV": -1.28, "lengths_Å": {"Mo104–F101": 3.97, "Cl107–Al84": 2.19, "Mo104–Cl107": 3.0, "F101–Al84": 1.64}, "angles_deg": {"Cl107–Mo104–F101": 50, "Al84–F101–Mo104": 86, "Mo104–Cl107–Al84": 107, "F101–Al84–Cl107": 107}, "imaginary_wavenumber_per_cm": 54, "bonded_neighbours_Å": {"Al84": "F101 1.64, O86 1.73, O87 1.79, Cl107 2.19", "F101": "Al84 1.64", "Mo104": "O77 1.79, Cl106 2.22, Cl108 2.27, Cl105 2.28, Cl109 2.55", "Cl107": "Al84 2.19, Al63 2.79"}, "bader_charges_e": {"Al84": 2.57, "F101": -0.88, "Mo104": 2.24, "Cl107": -0.82}, "moments_muB": {"cell": 1.0, "Mo104": 0.78, "Cl108": 0.12}, "gap_eV": {"r²SCAN+rVV10": 1.13, "HSE06-D3(BJ)": 2.37}, "dipole_e_Å": -1.39, "other_bonds_since_the_reactants": "Al63–Cl107, Al63–Cl109, O77–Mo104 and Al89–F100 formed, and Al63–O77, O77–Al84 and Al84–F100 parted"}, {"state": "the path's end", "is": "a minimum", "energy_eV": -1.55, "lengths_Å": {"Mo104–F101": 2.43, "Cl107–Al84": 2.19, "Mo104–Cl107": 4.05, "F101–Al84": 1.67}, "bonded_neighbours_Å": {"Al84": "F101 1.67, O86 1.71, O87 1.78, Cl107 2.19", "F101": "Al84 1.67, Mo104 2.43", "Mo104": "O77 1.77, Cl106 2.23, Cl108 2.25, Cl105 2.27, Cl109 2.68, F101 2.43", "Cl107": "Al84 2.19, Al63 2.42"}, "bader_charges_e": {"Al84": 2.58, "F101": -0.87, "Mo104": 2.25, "Cl107": -0.84}, "moments_muB": {"cell": 1.0, "Mo104": 0.79, "Cl106": 0.11}, "gap_eV": {"r²SCAN+rVV10": 1.12, "HSE06-D3(BJ)": 2.37}, "dipole_e_Å": -1.77, "other_bonds_since_the_reactants": "Al63–Cl107, Al75–Cl109, O77–Mo104 and Al89–F100 formed, and O56–Al89, Al63–O77, O77–Al84, Al84–F100 and Mo104–Cl109 parted"}, {"state": "the surface after the step", "is": "a minimum", "lengths_Å": {"Cl107–Al84": 2.26}, "bonded_neighbours_Å": {"Al84": "O77 1.69, O86 1.75, O87 1.92, Cl107 2.26", "Cl107": "Al84 2.26, Al63 2.37"}, "bader_charges_e": {"Al84": 2.56, "Cl107": -0.84}, "gap_eV": {"r²SCAN+rVV10": 4.02, "HSE06-D3(BJ)": 5.07}, "band_edges_from_the_vacuum_eV": {"r²SCAN+rVV10": {"highest_filled": -8.11, "lowest_empty": -4.08}, "HSE06-D3(BJ)": {"highest_filled": -8.99, "lowest_empty": -3.92}}, "dipole_e_Å": -1.48, "other_bonds_since_the_reactants": "Al49–O53, Al63–Cl107 and Al89–F100 formed, and O53–Al83, O56–Al89, Al63–O77 and Al84–F100 parted"}], "notes_on_the_results": {"doubts": ["By the path's start, Al63–Cl109, O77–Mo104 and Al89–F100 formed, and Mo104–Cl109 parted too. The energies include that.", "By the path's end, Al75–Cl109 formed, and O56–Al89 and F101–Mo104 parted too. The energies include that.", "By the surface after the step, Al49–O53 formed too. The energies include that."]}}], "rates": {"about": "Rates are by transition-state theory, from each named method's energies on r²SCAN+rVV10's structures, with a value for each temperature. The spread is the range of the methods' logarithms. rev-vdW-DF2 and optB88-vdW are close kin, so their agreement shows little. Gases are ideal, with their translation, rigid rotation, symmetry number and spin. Calculated vibrations are r²SCAN+rVV10's harmonic ones, of the whole molecule and of the surface's light atoms that it engages. A small imaginary one counts as real, and any under 50 cm⁻¹ is raised to that. Estimated vibrations come from a rule of ours, which turns a gas's rigid motions into soft vibrations and is fitted to calculated ones, so their prefactors are only typical ones. On 919 calculated states, most of them outside that fit, it misses the free energy's thermal part by 12% on average (about 13-fold in a rate at 280 °C), and by far more with bulky ligands, so it's shifted to match a like calculated state where there is one. Every site is taken to cover 0.2 nm², to match the calculated one, to ignore its neighbours and to trap each molecule that strikes it while it's empty. Desorption follows from that by detailed balance. “At once” marks a constant over kT/h, about 10¹³ s⁻¹, where this theory fails and no spread is given. A reaction's rate is how fast an unreacted site is converted for good, if that were its only reaction. A product can fall back until its by-product leaves, or until a further step uses it up, which is assumed to take a second. Only the time that a site spends unreacted is counted, so a rate can exceed that step's. The rate includes the wait for a molecule, so it can't exceed the collisions, and methods that all reach that limit may still differ on the barrier. Tunnelling, other conformers and a weakly bound molecule's free gliding are left out, so the spread isn't the whole error. These are single steps on an ideal face, and not rates of growth.", "celsius": [150, 250, 350, 450], "gas_pressure_Pa": 10, "log10_collisions_with_a_site_per_second": [4.2, 4.1, 4.1, 4.1], "the_whole_molecule": {"vibrations": "calculated", "entropy_of_adsorption_J_per_mol_K_at_250_C_and_1_bar": -188, "desorption": {"log10_prefactor_per_second_at_250_C": 17.7, "arrhenius_activation_energy_eV_at_250_C": {"r²SCAN+rVV10": 1.5, "rev-vdW-DF2": 1.28, "optB88-vdW": 1.51, "HSE06-D3(BJ)": 1.69}, "log10_rate_constant_per_second": {"r²SCAN+rVV10": [-0.1, 3.3, 5.6, 7.3], "rev-vdW-DF2": [2.5, 5.4, 7.4, 8.8], "optB88-vdW": [-0.2, 3.2, 5.5, 7.2], "HSE06-D3(BJ)": [-2.4, 1.5, 4.1, 5.9], "spread": [4.9, 3.9, 3.3, 2.9]}}, "log10_share_of_sites_taken_if_it_did_not_react": {"r²SCAN+rVV10": [0.0, -0.1, -1.5, -3.2], "rev-vdW-DF2": [0.0, -1.3, -3.3, -4.7], "optB88-vdW": [0.0, 0.0, -1.5, -3.1], "HSE06-D3(BJ)": [0.0, 0.0, -0.3, -1.9], "spread": [0.0, 1.3, 3.0, 2.8]}}, "reactions": [{"equation": "F* + MoCl₅ → Cl* + MoFCl₄ (path 1 of 2)", "vibrations": "calculated", "over_its_transition_state_from_the_bound_molecule": {"log10_prefactor_per_second_at_250_C": 12.1, "arrhenius_activation_energy_eV_at_250_C": {"r²SCAN+rVV10": 1.06, "rev-vdW-DF2": 1.04, "optB88-vdW": 1.06, "HSE06-D3(BJ)": 1.17}, "log10_rate_constant_per_second": {"r²SCAN+rVV10": [-0.5, 1.9, 3.5, 4.7], "rev-vdW-DF2": [-0.3, 2.1, 3.7, 4.8], "optB88-vdW": [-0.6, 1.8, 3.5, 4.7], "HSE06-D3(BJ)": [-1.9, 0.8, 2.6, 3.9], "spread": [1.6, 1.3, 1.1, 0.9]}}, "log10_reverse_rate_constant_per_second": {"r²SCAN+rVV10": [10.9, 11.0, 11.1, 11.1], "rev-vdW-DF2": [10.8, 10.9, 11.0, 11.1], "optB88-vdW": [11.2, 11.3, 11.3, 11.3], "HSE06-D3(BJ)": [10.6, 10.8, 10.9, 11.0], "spread": [0.6, 0.5, 0.4, 0.3]}, "desorption_of_its_by_product": {"log10_prefactor_per_second_at_250_C": 17.2, "arrhenius_activation_energy_eV_at_250_C": {"r²SCAN+rVV10": 0.65, "rev-vdW-DF2": 0.52, "optB88-vdW": 0.68, "HSE06-D3(BJ)": 0.74}, "log10_rate_constant_per_second": {"r²SCAN+rVV10": [9.4, 10.9, 11.9, 12.6], "rev-vdW-DF2": [11.0, 12.2, 13.0, "at once"], "optB88-vdW": [9.1, 10.7, 11.7, 12.5], "HSE06-D3(BJ)": [8.4, 10.1, 11.2, 12.0], "spread": [2.6, 2.1, 1.8, null]}}, "log10_chance_that_a_colliding_molecule_reacts_before_it_leaves": {"r²SCAN+rVV10": [-1.9, -1.8, -2.2, -2.6], "rev-vdW-DF2": [-3.0, -3.4, -3.7, -3.9], "optB88-vdW": [-2.5, -2.1, -2.2, -2.6], "HSE06-D3(BJ)": [-1.8, -1.5, -1.7, -2.1], "spread": [1.2, 1.9, 2.0, 1.8]}, "log10_rate_per_site_per_second_if_it_were_the_only_reaction": {"r²SCAN+rVV10": [-2.1, 1.5, 1.9, 1.5], "rev-vdW-DF2": [-0.5, 0.8, 0.4, 0.1], "optB88-vdW": [-2.7, 1.1, 1.9, 1.5], "HSE06-D3(BJ)": [-4.1, 0.0, 2.1, 2.0], "spread": [3.6, 1.5, 1.7, 1.9]}}, {"equation": "MoCl₅ → MoCl₄* + Cl*", "note": "An approximate top stands in for its transition state, so its rate is rough. By r²SCAN+rVV10 at 150 °C its product mostly falls back, so its rate rests on the assumed further step, and would be higher if that is quicker.", "vibrations": "calculated and estimated", "over_its_transition_state_from_the_bound_molecule": {"log10_prefactor_per_second_at_250_C": 12.1, "arrhenius_activation_energy_eV_at_250_C": {"r²SCAN+rVV10": 0.0, "optB88-vdW": 0.0, "HSE06-D3(BJ)": 0.01}, "log10_rate_constant_per_second": {"r²SCAN+rVV10": [12.0, 12.1, 12.1, 12.1], "rev-vdW-DF2": [12.1, 12.1, 12.1, 12.1], "optB88-vdW": [12.0, 12.0, 12.1, 12.1], "HSE06-D3(BJ)": [11.9, 11.9, 12.0, 12.0], "spread": [0.2, 0.2, 0.1, 0.1]}}, "log10_reverse_rate_constant_per_second": {"r²SCAN+rVV10": [10.3, 10.6, 10.8, 10.9], "rev-vdW-DF2": [10.5, 10.7, 10.9, 11.0], "optB88-vdW": [10.8, 10.9, 11.1, 11.2], "HSE06-D3(BJ)": [10.3, 10.5, 10.7, 10.9], "spread": [0.5, 0.4, 0.4, 0.3]}, "log10_rate_of_first_reaching_its_product_per_site_per_second": {"r²SCAN+rVV10": [4.2, 4.1, 4.1, 4.1], "rev-vdW-DF2": [4.2, 4.1, 4.1, 4.1], "optB88-vdW": [4.2, 4.1, 4.1, 4.1], "HSE06-D3(BJ)": [4.2, 4.1, 4.1, 4.1], "spread": [0.0, 0.0, 0.0, 0.0]}, "log10_rate_per_site_per_second_if_it_were_the_only_reaction": {"r²SCAN+rVV10": [1.7, 1.4, -0.3, -2.0], "rev-vdW-DF2": [1.6, 0.1, -2.1, -3.6], "optB88-vdW": [1.3, 1.0, -0.5, -2.2], "HSE06-D3(BJ)": [1.7, 1.4, 0.9, -0.8], "spread": [0.4, 1.3, 3.0, 2.8]}}, {"equation": "F* + MoCl₅ → Cl* + MoFCl₄ (path 2 of 2)", "note": "By r²SCAN+rVV10 at 150 °C its product mostly falls back, so its rate rests on the assumed further step, and would be higher if that is quicker.", "vibrations": "calculated and estimated", "over_its_transition_state_from_the_bound_molecule": {"log10_prefactor_per_second_at_250_C": 12.1, "log10_rate_constant_per_second": {"r²SCAN+rVV10": [8.1, 8.9, 9.4, 9.8], "rev-vdW-DF2": [7.9, 8.7, 9.3, 9.6], "optB88-vdW": [8.0, 8.8, 9.3, 9.7], "HSE06-D3(BJ)": [8.9, 9.5, 9.9, 10.2], "spread": [1.0, 0.8, 0.6, 0.6]}}, "log10_rate_per_site_per_second_if_it_were_the_only_reaction": {"r²SCAN+rVV10": [-0.1, 0.0, -1.4, -2.9], "rev-vdW-DF2": [-0.9, -1.9, -3.7, -3.4], "optB88-vdW": [-1.4, -1.0, -2.2, -3.2], "HSE06-D3(BJ)": [-0.8, -0.5, -0.6, -2.1], "spread": [1.3, 1.9, 3.1, 1.3]}}]}, "notes_on_the_results": {"doubts": ["The face has rearranged under the bound molecule, in that 2 of its Al–O and 1 of its Al–F bonds parted. The binding includes that, and no barrier to it was searched for.", "The bound molecule has a bond far longer than in the gas (Mo–Cl, by 25%), so it's only loosely called whole."]}, "run_times": ["placing of the adsorbate's starts, by geometry alone: 2 s on 4 vCPUs (AMD EPYC).", "relaxations with a learned potential, and not DFT, 2 runs (109 atoms): 2 to 29 s each on one shared H100.", "anneals by molecular dynamics, and relaxations with a learned potential, and not DFT, 4 runs (103 to 109 atoms): 13 to 68 s each on one shared H100.", "search for poses with the learned potential PET-MAD-S 1.6.0 and D3 (109 atoms): 1,018 s on 16 vCPUs (Intel Xeon).", "r²SCAN+rVV10 relaxation, with the learned potential PET-MAD choosing the steps, 15 runs (103 to 109 atoms): 36 to 544 s each on 16 vCPUs (AMD EPYC, Intel Xeon).", "r²SCAN+rVV10 single point, with a search for lower electronic states, 24 runs (103 to 109 atoms): 38 to 427 s each on 16 vCPUs (AMD EPYC, Intel Xeon).", "r²SCAN+rVV10 relaxation of a molecule in the DFT code, with the learned potential PET-MAD choosing the steps, 4 runs (6 atoms): 93 to 233 s each on 8 vCPUs (AMD EPYC, Intel Xeon).", "r²SCAN+rVV10 single point of a molecule in the DFT code, with a search for lower electronic states, 4 runs (6 atoms): 40 to 97 s each on 8 vCPUs (AMD EPYC, Intel Xeon).", "search for the step's paths with the learned potential PET-MAD and D3(BJ), 2 runs (109 atoms): 2,389 to 8,197 s each on 16 vCPUs (AMD EPYC, Intel Xeon).", "first guesses at the step's saddles with the learned potential PET-MAD and D3(BJ), 2 runs (109 atoms): 301 to 484 s each on 16 vCPUs (AMD EPYC, Intel Xeon).", "searches for saddles and their ends with a learned potential, and not DFT, 6 runs (109 atoms): 18 to 295 s each on one shared H100.", "turning groups about their bonds, with no energies, 2 runs: 3 s each on 4 vCPUs (AMD EPYC).", "checks of the proposed structures with the learned potential PET-MAD and D3(BJ), 2 runs (109 atoms): 724 to 1,630 s each on 8 vCPUs (AMD EPYC).", "r²SCAN+rVV10 search for saddles and their ends in the DFT code, with the learned potential PET-MAD choosing the steps, 2 runs (109 atoms): 2,303 to 13,819 s each on 32 vCPUs (AMD EPYC, Intel Xeon).", "rev-vdW-DF2 single point of a molecule in the DFT code, with a search for lower electronic states, 4 runs (6 atoms): 44 to 118 s each on 8 vCPUs (AMD EPYC, Intel Xeon).", "optB88-vdW single point of a molecule in the DFT code, with a search for lower electronic states, 4 runs (6 atoms): 38 to 119 s each on 8 vCPUs (AMD EPYC, Intel Xeon).", "HSE06-D3(BJ) single point of a molecule in the DFT code, with a search for lower electronic states (6 atoms): 21 s on one H100.", "rev-vdW-DF2 single point, with a search for lower electronic states, 4 runs (103 to 109 atoms): 110 to 189 s each on 16 vCPUs (Intel Xeon).", "optB88-vdW single point, with a search for lower electronic states, 4 runs (103 to 109 atoms): 69 to 164 s each on 16 vCPUs (AMD EPYC, Intel Xeon).", "HSE06-D3(BJ) single point, with a search for lower electronic states, 4 runs (103 to 109 atoms): 136 to 589 s each on 16 vCPUs (AMD EPYC, Intel Xeon).", "rev-vdW-DF2 single points on 3 structures in the DFT code, with a search for lower electronic states (109 atoms): 558 s on 16 vCPUs (Intel Xeon).", "optB88-vdW single points on 3 structures in the DFT code, with a search for lower electronic states (109 atoms): 922 s on 16 vCPUs (Intel Xeon).", "HSE06-D3(BJ) single points on 3 structures in the DFT code, with a search for lower electronic states (109 atoms): 2,975 s on 16 vCPUs (Intel Xeon).", "r²SCAN+rVV10 search for saddles and their ends in the DFT code, with the learned potential PET-MAD choosing the steps, 3 runs (109 atoms): 2,577 to 24,163 s each on 16 vCPUs (AMD EPYC, Intel Xeon).", "HSE06-D3(BJ) single point of a molecule in the DFT code, with a search for lower electronic states, 3 runs (6 atoms): 26 to 81 s each on 16 vCPUs (AMD EPYC, Intel Xeon).", "rev-vdW-DF2 single points on 5 structures in the DFT code, with a search for lower electronic states, 2 runs (109 atoms): 447 to 661 s each on 16 vCPUs (AMD EPYC, Intel Xeon).", "optB88-vdW single points on 5 structures in the DFT code, with a search for lower electronic states, 2 runs (109 atoms): 555 to 732 s each on 16 vCPUs (Intel Xeon).", "HSE06-D3(BJ) single points on 5 structures in the DFT code, with a search for lower electronic states, 2 runs (109 atoms): 1,327 to 2,122 s each on 16 vCPUs (AMD EPYC, Intel Xeon).", "r²SCAN+rVV10 force constants by finite differences in the DFT code, 7 runs (103 to 109 atoms): 157 to 1,608 s each on 16 vCPUs (AMD EPYC, Intel Xeon).", "r²SCAN+rVV10 force constants by finite differences in the DFT code, 2 runs (6 atoms): 392 to 940 s each on 8 vCPUs (Intel Xeon).", "ωB97M-V single point of a molecule in the DFT code, with a search for lower electronic states (6 atoms): 53 s on 16 vCPUs (AMD EPYC)."]}